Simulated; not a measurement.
{"formula": "Ca4MgSi2N6", "space_group": "Fddd", "property": "point defect", "of": {"defect": "Li on Ca's site", "site": ["Ca", "16g", 0.125, 0.125, 0.4729]}, "method": {"name": "HSE06 supercell at one k-point, with the atoms held where r²SCAN left them after a search in PBEsol, and corrected for its size", "program": "VASP 6.6.1, with our DFT code for the band gap and the permittivities, and pydefect 0.10.1 for the correction", "known_error": "Only two deep acceptors' levels were checked, which were 0.06 and 0.13 eV deeper than measured; it binds localised holes less deeply than our study in r²SCAN, by up to 2 eV in the widest gaps."}, "notes": ["Only the nearest neighbours are listed, so longer bonds may be left out.", "The remaining notes are on the crystal's structure and ground state.", "The gap in r²SCAN is typically 20 to 30% too narrow, by our tests."], "caution": "Some of these results are doubtful; see the notes after them.", "structure": {"origin_choice": 2, "cell": {"a": 7.559, "b": 9.624, "c": 19.273}, "sites": [["Ca", "16g", 0.125, 0.125, 0.2876], ["Ca", "16g", 0.125, 0.125, 0.4729], ["Mg", "8a", 0.125, 0.125, 0.125], ["Si", "16e", 0.4682, 0.125, 0.125], ["N", "16f", 0.125, 0.4852, 0.125], ["N", "32h", 0.0884, 0.371, 0.4481]], "relaxed_in": "r²SCAN", "starting_structure": "a guess, made by putting other elements into another crystal's structure, and relaxing or resizing it with learned potentials"}, "values": {"host_band_gap_eV": 3.65, "stable_charges": [0, -1], "further_charges_may_be_stable": true, "transition_levels": [{"charges": "0/-1", "above_valence_band_eV": null, "below_conduction_band_eV": null}]}, "ground_state": {"method": "r²SCAN", "program": "our DFT code", "energy_above_hull_meV_per_atom": 0, "magnetic_order": "none"}, "notes_on_the_results": {"notes": ["Charges from +1 to −1 were calculated, in a supercell of 78 atoms whose images lie 9.6 Å apart. There, at one mean-value k-point, away from Γ, VASP relaxed ten defect structures with PBEsol, and then, with r²SCAN, the best at each charge that the defect held. A relaxation stops, often at its first step in the second functional, once it is predicted to gain under 4 meV more in the first or 8 meV in the second, and that gain is counted. One that runs out of steps may have up to 50 meV left. The size correction (after Kumagai and Oba) uses a static permittivity of 13 to 35 by axis. Of two sites it is on the one that is lowest at a charge of −1, by 0.22 eV in PBEsol. Its other charges were started only there, and on another site its levels may differ.", "VASP then ran HSE06 on two of the defect's structures and on the perfect cell, with the atoms held. Those are the states that were stable in r²SCAN or might become so, and the hybrid hasn't tested any other charge. The valence-band top is the perfect cell's highest level, moved by r²SCAN's step from its k-point to the true top, and the gap of 3.6 eV is HSE06's by our DFT code.", "As the Fermi level rises through the gap, the defect's charge goes from 0 to −1. (0/−1) isn't settled: at a charge of 0, the study in r²SCAN, with self-interaction taken out, traps its hole, and the hybrid binds it less than that study does, and by under 0.6 eV if at all, on a structure from that study. It isn't known whether the defect can turn positive.", "Counting from the valence-band top, the study from r²SCAN's energies, in the same gap, has (0/−1) at 0.44 eV. That study's energy at a charge of 0 isn't plain r²SCAN's, whose self-interaction tends to spread a carrier. The trapped hole's energy is taken from its orbital, as calculated in the same structure without that carrier.", "At a charge of −1, it has 6 N at 2.33 to 2.92 Å, where Ca had 6 N at 2.43 to 2.87 Å.", "With self-interaction taken out, the study in r²SCAN traps a hole 0.44 eV from the valence-band top, at a charge of 0. Methods can differ by half an eV or more on such a carrier, even on one structure.", "These further numbers aren't settled. A state at a charge of 0 isn't counted, since a carrier is bound less than in r²SCAN with its self-interaction taken out. If it is counted, then by HSE06's own states, at 0 and −1, (0/−1) lies 0.20 eV above the valence-band top. The energy of so spread a hole depends on the cell. At its one k-point, the perfect crystal's highest filled level lies 0.05 eV below the valence-band top, and the hole gains up to 0.12 eV by exchange with itself.", "No starting structure put a second hole into the first one's distortion, so a state with two may lie lower than any here, which would deepen its level or add one.", "HSE06 often makes so wide a gap too narrow, by a few tenths of an eV or, in the widest, by over 2 eV, so levels may lie further from one edge or both than is given, and one just inside the true gap may be missed."]}, "run_times": {"this_property": ["Our DFT code, r²SCAN single point (26 atoms, 32 k-points): 11 s on 4 vCPUs (AMD EPYC).", "Our DFT code, HSE06 single point with band energies (26 atoms, 3×3×3 k-mesh, bands at 4 k-points): 97 s on 16 vCPUs (AMD EPYC).", "Our DFT code, r²SCAN single point with band energies (26 atoms, 63 k-points, bands at 4 k-points): 18 s on 4 vCPUs (AMD EPYC).", "Our DFT code, r²SCAN DFPT Γ-point phonons, permittivity and Born charges with their ground state (26 atoms, 32 k-points, further k-points of its own for the field's response): 43 s on 16 vCPUs (AMD EPYC).", "pydefect, finite-size charge corrections, 17 runs: 2 to 5 s each on 4 vCPUs (AMD EPYC), summing to 52 s.", "Its runs, timed or not, include those on the perfect crystal, and the semilocal search for the defect's structures."]}}